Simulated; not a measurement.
{"formula": "CuNiP2O7", "space_group": "C2", "property": "phonon spectrum", "method": {"name": "harmonic phonons by finite displacements in r²SCAN+U", "program": "The DFT code for the forces and phonopy 4.13 for the dynamical matrices, with our own scripts for the force constants, their interpolation and the sums", "known_error": "In our tests of r²SCAN on magnetic insulators, mostly with a U, the highest optical frequency at Γ, without any longitudinal shift, was typically 1% from the measured one and at worst 35% (17 crystals), and the entropy, which lacks the spins' part, up to 22% too low (4). Those tests had phonopy's usual interpolation, and not this one, which hasn't been tested against measurement. It's least sure for the softest sound waves, which it can make too stiff or too soft, and so for the displacements, above all in layers, chains or molecules."}, "notes": ["The force constants are from frozen waves at 6 distinct wavevectors, on a superlattice that is at least 9 Å across.", "The LO–TO splitting is from Born charges and ε∞ found by perturbation theory with PBEsol+U, on the crystal as relaxed in PBEsol+U, with a U of 7 eV on Cu and 6.2 eV on Ni, so the longitudinal modes and the highest frequency are less sure than the rest.", "The optical frequencies at Γ are without the shift of the longitudinal modes.", "On a superlattice under 10 Å across the displacements may be off by 5% or more, since it has few of the long waves on which they rest.", "The sums over the modes are given whether or not the crystal survives to each temperature, and leave out anharmonicity, thermal expansion and the spins' part.", "An instability between the calculated wavevectors could be missed, as could a weak one to a uniform strain.", "The Debye temperature is that of a Debye spectrum with the same mean frequency, and can lie far from the usual one, which rests on the sound waves.", "Wavevectors q are in the reciprocal axes of the conventional cell. After ≡ comes the shortest equivalent one.", "The remaining notes are on the crystal's structure and ground state.", "r²SCAN binds monovalent Cu in oxides too weakly against divalent Cu and the metal, by about 0.1 eV for each Cu atom in our test against measurement. So it makes Cu₂O unstable against CuO and Cu, though the real one is stable.", "r²SCAN+U can choose the wrong magnetic order, or give one to a crystal that really has none."], "caution": "The crystal's structure or ground state is in some doubt; see the notes after the results.", "structure": {"cell": {"a": 6.587, "b": 8.198, "c": 4.51, "beta": 106.11}, "sites": [["Cu", "2a", 0, 0, 0], ["Ni", "2a", 0, 0.3746, 0], ["P", "4c", 0.2084, 0.6991, 0.4077], ["O", "2b", 0, 0.7418, 0.5], ["O", "4c", 0.1206, 0.1875, 0.282], ["O", "4c", 0.1941, 0.5412, 0.2371], ["O", "4c", 0.2314, 0.848, 0.2118]], "relaxed_in": "r²SCAN+U (U = 2.4 eV on Ni)", "starting_structure": "a calculated one from the Open Quantum Materials Database"}, "values": {"has_imaginary_modes": false, "highest_frequency_cm-1": 1241, "optical_frequencies_at_gamma_cm-1": [64, 125, 125, 153, 173, 201, 208, 219, 298, 303, 350, 371, 387, 388, 413, 416, 493, 512, 516, 524, 580, 590, 724, 922, 1000, 1013, 1043, 1098, 1169, 1169], "highest_longitudinal_frequency_at_gamma_cm-1": 1241, "frequencies_at_zone_boundary_cm-1": {"q = (0, 0, 1/2)": [31, 100, 126, 138, 141, 158, 158, 194, 228, 253, 260, 273, 282, 295, 338, 353, 391, 406, 416, 480, 514, 523, 554, 589, 600, 726, 939, 1000, 1010, 1091, 1115, 1164, 1222], "q = (1, 0, 0) ≡ (0, 1, 0)": [45, 90, 118, 139, 150, 157, 174, 182, 227, 239, 249, 270, 283, 308, 356, 358, 369, 424, 424, 482, 505, 514, 537, 574, 618, 742, 925, 1005, 1016, 1078, 1105, 1149, 1232], "q = (1/2, 1/2, 0)": [57, 86, 98, 112, 141, 147, 175, 186, 198, 232, 250, 259, 285, 333, 354, 376, 385, 408, 441, 473, 511, 516, 579, 583, 613, 720, 938, 1010, 1022, 1056, 1121, 1165, 1215], "q = (1/2, 1/2, 1/2)": [61, 78, 110, 128, 137, 144, 180, 187, 215, 223, 257, 279, 289, 318, 335, 367, 384, 410, 425, 461, 509, 550, 562, 589, 599, 721, 927, 1004, 1031, 1068, 1114, 1174, 1200], "q = (1, 0, 1/2)": [67, 77, 113, 121, 134, 137, 155, 158, 193, 201, 223, 291, 317, 339, 355, 372, 399, 414, 417, 457, 506, 527, 554, 579, 590, 734, 951, 997, 1023, 1050, 1107, 1178, 1196]}, "dispersion_cm-1": {"(ζ, 0, 0)": {"ζ = 0": [0, 0, 0, 71, 125, 131, 161, 182, 201, 210, 219, 303, 306, 350, 371, 388, 389, 413, 422, 493, 513, 524, 554, 590, 618, 724, 947, 1000, 1043, 1045, 1155, 1169, 1171], "ζ = 1/2*": [62, 80, 96, 122, 136, 162, 165, 179, 196, 218, 239, 266, 302, 341, 364, 370, 376, 409, 441, 474, 509, 515, 576, 587, 611, 726, 943, 1005, 1024, 1060, 1139, 1154, 1204], "ζ = 1": [45, 90, 118, 139, 150, 157, 174, 182, 227, 239, 249, 270, 283, 308, 356, 358, 369, 424, 424, 482, 505, 514, 537, 574, 618, 742, 925, 1005, 1016, 1078, 1105, 1149, 1232]}, "(0, ζ, 0)": {"ζ = 0": [0, 0, 0, 64, 125, 127, 153, 173, 207, 208, 226, 298, 310, 350, 371, 387, 401, 416, 423, 495, 512, 516, 524, 580, 609, 728, 922, 1013, 1026, 1050, 1098, 1169, 1241], "ζ = 1/2*": [44, 66, 100, 125, 125, 156, 164, 185, 191, 206, 260, 272, 289, 348, 363, 364, 389, 419, 423, 489, 506, 519, 529, 579, 614, 736, 924, 1009, 1020, 1064, 1101, 1160, 1237], "ζ = 1": [45, 90, 118, 139, 150, 157, 174, 182, 227, 239, 249, 270, 283, 308, 356, 358, 369, 424, 424, 482, 505, 514, 537, 574, 618, 742, 925, 1005, 1016, 1078, 1105, 1149, 1232]}, "(0, 0, ζ)": {"ζ = 0": [0, 0, 0, 85, 125, 133, 156, 175, 201, 209, 219, 303, 342, 353, 371, 388, 390, 413, 417, 493, 515, 524, 524, 580, 590, 724, 923, 1000, 1043, 1089, 1114, 1169, 1214], "ζ = 1/4*": [57, 73, 92, 129, 132, 144, 159, 168, 200, 218, 250, 278, 327, 334, 362, 363, 392, 405, 417, 487, 517, 521, 540, 585, 594, 725, 930, 1000, 1026, 1091, 1115, 1166, 1218], "ζ = 1/2": [31, 100, 126, 138, 141, 158, 158, 194, 228, 253, 260, 273, 282, 295, 338, 353, 391, 406, 416, 480, 514, 523, 554, 589, 600, 726, 939, 1000, 1010, 1091, 1115, 1164, 1222]}}, "density_of_states": {"bin_width_cm-1": 100, "percent_of_modes": [7, 19, 13, 13, 9, 13, 2, 3, 0, 3, 9, 7, 3]}, "mean_frequency_cm-1": 486, "mean_frequency_by_element_cm-1": {"Cu": 169, "Ni": 212, "P": 642, "O": 525}, "debye_temperature_of_the_mean_frequency_K": 932, "widest_gap_cm-1": 180, "branch_groups": [{"branches": 19, "range_cm-1": [0, 442], "kinetic_energy_percent": {"O": 59, "Cu": 15, "Ni": 15, "P": 11}}, {"branches": 6, "range_cm-1": [456, 627], "kinetic_energy_percent": {"O": 75, "P": 23}}, {"branches": 1, "range_cm-1": [715, 742], "kinetic_energy_percent": {"P": 58, "O": 41}}, {"branches": 1, "range_cm-1": [922, 964], "kinetic_energy_percent": {"O": 83, "P": 17}}, {"branches": 6, "range_cm-1": [997, 1241], "kinetic_energy_percent": {"O": 69, "P": 31}}], "zero_point_energy_meV_per_atom": 90.3, "vibrational_free_energy_meV_per_atom": {"50 K": 90, "100 K": 89, "200 K": 81, "298 K": 66, "600 K": -9, "1000 K": -161}, "vibrational_entropy_J_per_K_mol_atoms": {"50 K": 1.2, "100 K": 4.4, "200 K": 11.1, "298 K": 16.9, "600 K": 30.3, "1000 K": 41.9}, "isochoric_heat_capacity_J_per_K_mol_atoms": {"50 K": 2.6, "100 K": 6.8, "200 K": 12.8, "298 K": 16.4, "600 K": 21.6, "1000 K": 23.5}, "isochoric_specific_heat_at_298_K_J_per_g_K": 0.61, "mean_on_site_force_constant_N_per_m": {"Cu": 148, "Ni": 206, "P": 991, "O": 369}, "rms_displacement_along_one_axis_at_298_K_Å": {"Cu": 0.107, "Ni": 0.084, "P": 0.065, "O": 0.096}, "rms_displacement_along_one_axis_at_0_K_Å": {"Cu": 0.048, "Ni": 0.043, "P": 0.039, "O": 0.058}, "rms_displacement_by_axis_at_298_K_Å": {"Cu": {"a": 0.131, "b": 0.066, "c": 0.136}, "Ni": {"a": 0.106, "b": 0.062, "c": 0.092}, "P": {"a": 0.067, "b": 0.067, "c": 0.064}, "O": {"a": 0.101, "b": 0.094, "c": 0.097}}}, "ground_state": {"method": "r²SCAN+U", "program": "dft", "energy_above_hull_meV_per_atom": 19, "magnetic_order": "antiferromagnetic"}, "notes_on_the_results": {"notes": ["For the interpolation, each force constant, apart from the dipoles' part, which is summed by Ewald's method, is shared among its pair's periodic images, with weights that fall as the seventh power of their distance, and the shares are then adjusted to meet Born and Huang's conditions of rotational invariance and zero stress. That leaves the modes at the superlattice's own wavevectors as they were calculated.", "The zone's boundary is listed only where a wave doubles the cell. The softest mode there has 52% of its kinetic energy on Cu and 37% on O. O moves furthest.", "The forces are those of its calculated antiferromagnetic order at 0 K.", "The dispersion's lines are in the reciprocal axes of the conventional cell, and run from Γ up to the wave that doubles the primitive cell. A point with * is interpolated, which is least sure for the lowest branches, and can make a real mode imaginary, or an imaginary one real. At ζ = 0 the longitudinal modes have their shift for that direction. On a superlattice under 10 Å across, a low mode with * can be off by half or more, as one was in our test of HfVGe.", "The remaining notes are on the crystal's structure and ground state.", "The crystal lies 19 meV per atom above another structure of this formula, one built by analogy with a form of CuZnP₂O₇, in space group P-1.", "The crystal has moments on Cu, which has no U, and in our tests on such compounds the gap in r²SCAN+U was typically a third of HSE06's."]}, "run_times": {"this_property": ["r²SCAN+U single point, 155 runs (spin-polarised): from 15 s (22 atoms, 96 k-points) to 89 s (44 atoms, 48 k-points) on 16 vCPUs, summing to 2.1 h.", "PBEsol+U single point, 4 runs (22 atoms, spin-polarised): from 11 s (24 k-points, light settings) to 20 s (45 k-points) on 4 vCPUs (AMD EPYC), summing to 59 s.", "PBEsol+U single point (22 atoms, 180 k-points, spin-polarised): 17 s on 16 vCPUs (AMD EPYC).", "PBEsol+U search for the lowest filling of the orbitals, 2 runs (22 atoms, 12 k-points, spin-polarised, light settings): 8 to 26 s each on 4 vCPUs (AMD EPYC).", "PBEsol+U relaxation (22 atoms, 45 k-points, spin-polarised, 7 steps): 19 s on 16 vCPUs (AMD EPYC).", "PBEsol+U single point with band energies, 3 runs (22 atoms, 180 k-points, spin-polarised): from 20 s (bands at 35 k-points) to 31 s (bands at 90 k-points) on 16 vCPUs (AMD EPYC), summing to 72 s.", "PBEsol+U DFPT permittivity and Born charges with their ground state (22 atoms, 75 k-points, further k-points of its own for the field's response, spin-polarised): 59 s on 16 vCPUs (AMD EPYC).", "phonopy, phonon spectrum and thermal properties from given force constants (11 atoms): 9 s on 4 vCPUs (Intel Xeon).", "phonopy, phonon spectrum and thermal properties from given force constants (11 atoms): 24 s on 1 vCPU (Intel Xeon).", "phonopy, phonon density of states from given force constants (11 atoms): 10 s on 1 vCPU (Intel Xeon).", "phonopy, phonon dispersion from given force constants (11 atoms): 1 s on 1 vCPU (Intel Xeon).", "Together these used 34 vCPU-hours."]}}